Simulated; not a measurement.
{"material": "amorphous Hf₆₈Al₁₇Zr₁₅ oxide", "family": "amorphous high-κ oxides", "design": {"base": "Hf", "second": "Al", "second_percent": 17, "third": "Zr", "third_percent": 15, "fourth": null, "fourth_percent": 0, "nitrogen": 0}, "nominal_atomic_percent": {"Al": 5.83, "Hf": 23.33, "O": 65.69, "Zr": 5.15}, "method": "One cell of this glass, which learned potentials quenched from the melt and DFT then relaxed. One cell's values scatter about the glass's. Springs kept the hot anions from pairing. So fast a quench leaves more disorder than a real glass has, and the composition may really crystallise or unmix. VASP then calculated the cells in r²SCAN+rVV10 at one k-point, without spin. A cell counts as relaxed if no force is over 0.15 eV/Å. A learned potential proposes how the ions follow a strain or a field, and directions in which it slides are pinned. That can leave one cell's modulus a fifth too high. The moduli are Voigt's averages, an upper bound. Neighbours are counted within 1.32 times the cation's usual distance to its three nearest anions, and their means are over the cations. The mean bond length averages each kind of bond's median. The formation energy is from the elements' crystals and molecules, whose runs had their own cutoff and k-meshes, with no correction. The electrons' responses are plain r²SCAN's. The spectrum is of independent electrons on a finer mesh, with the empty bands raised by HSE06's shift. Tauc's line is fitted where α is 30,000 to 200,000 per cm, and no gap is given where it ends well below the cells' lowest transitions. The index is at 633 nm, from ε∞ in a finite field, with that spectrum's dispersion.", "check_against_measurements": {"summary": "Against measurements on dense films and bulk glasses of oxides and oxynitrides, this method's mean error, and its root-mean-square error in a change, were: density 1% low and 5% (45 cases); Young's modulus 18% low and 21% (29 cases); index 1% high and 3% (34 cases); dielectric constant κ 3% low and 37% (76 cases); Tauc gap 13% low and 23% (31 cases, and 1 with no value). Over amorphous materials of all sorts, they were 1% high and 2% for 50 bond lengths, and 1% high and 13% for 53 coordination numbers. No formation energy or thermal conductivity was compared.", "properties": {"density": {"bar": "met", "least_change_taken_as_resolved": "12%"}, "Young's modulus": {"bar": "missed, with an error in a change of 21% (23% among films), against a bar of 11% and 64% for predicting no change", "least_change_taken_as_resolved": "26%"}, "refractive index": {"bar": "missed, with an error in a change of 4.1% among films, against a bar of 3.5% and 19% for predicting no change", "least_change_taken_as_resolved": "7%"}, "dielectric constant κ": {"bar": "missed, with an error in a change of 37% (45% among films), against a bar of 15% and 90% for predicting no change", "least_change_taken_as_resolved": "57%"}, "Tauc gap": {"bar": "missed, with an error in a change of 23%, against a bar of 9% and 39% for predicting no change", "least_change_taken_as_resolved": "26%"}, "mean bond length": {"bar": "missed, with an error in a change of 2.7% among films, against a bar of 2% and 22% for predicting no change", "least_change_taken_as_resolved": "4%"}, "mean coordination number": {"bar": "missed, with an error in a change of 13% (15% among films), against a bar of 10% and 69% for predicting no change", "least_change_taken_as_resolved": "17%"}}}, "atoms_in_the_cell": {"Al": 6, "Hf": 24, "O": 67, "Zr": 5}, "density_g_per_cm3": 8.219, "youngs_modulus_gpa": 164.007, "mean_coordination": 6.143, "mean_bond_length_angstrom": 2.075, "formation_energy_ev_per_atom": -3.645, "bulk_modulus_gpa": 123.634, "shear_modulus_gpa": 64.12, "failures": [], "structure_from_the_learned_potential": {"cubic_cell_side_angstrom": 10.664, "positions_angstrom": {"Al": [[5.893, 8.274, 10.043], [4.646, 5.594, 6.918], [7.89, 2.573, 4.728], [1.96, 8.609, 7.536], [5.373, 4.279, 4.401], [9.666, 8.141, 7.075]], "Hf": [[10.02, 9.994, 9.612], [1.945, 1.632, 3.821], [4.631, 9.015, 6.753], [9.974, 0.065, 4.887], [10.632, 7.471, 3.814], [1.71, 9.719, 1.437], [9.025, 2.145, 7.891], [7.053, 4.315, 10.443], [2.018, 4.678, 4.82], [8.234, 8.923, 1.927], [3.597, 3.447, 9.149], [8.324, 5.261, 2.633], [6.681, 7.487, 4.694], [7.355, 9.902, 7.531], [0.968, 4.702, 1.314], [3.767, 0.001, 9.204], [1.628, 1.526, 7.065], [9.177, 1.688, 2.022], [1.196, 1.706, 10.582], [3.134, 8.142, 4.05], [6.634, 1.081, 10.532], [0.594, 5.184, 8.015], [4.704, 5.899, 1.677], [6.006, 2.462, 7.016]], "O": [[5.699, 1.318, 1.75], [1.384, 8.828, 3.248], [6.105, 2.739, 4.931], [5.379, 0.232, 7.732], [7.377, 5.799, 9.099], [0.049, 1.311, 3.281], [6.759, 5.389, 4.23], [7.974, 0.118, 1.257], [10.572, 2.964, 0.989], [2.322, 1.155, 1.651], [9.463, 4.056, 8.391], [6.602, 9.046, 3.125], [5.49, 9.978, 10.41], [8.349, 1.025, 4.017], [7.352, 7.87, 0.351], [1.698, 3.566, 8.129], [4.638, 1.729, 10.184], [2.144, 2.705, 5.516], [2.797, 5.675, 1.132], [5.003, 4.133, 0.094], [10.425, 5.661, 2.677], [1.909, 6.492, 3.963], [7.579, 1.172, 6.739], [10.3, 1.591, 6.437], [8.107, 6.994, 6.106], [3.464, 8.57, 8.701], [0.528, 5.032, 6.012], [2.84, 8.133, 6.06], [6.502, 9.211, 5.838], [4.711, 7.144, 0.045], [0.356, 9.149, 8.067], [3.631, 9.476, 2.26], [4.583, 4.117, 2.823], [1.354, 0.261, 5.214], [6.64, 5.336, 1.534], [8.664, 8.675, 8.685], [8.239, 0.464, 9.184], [2.544, 1.617, 8.989], [6.064, 8.448, 8.299], [6.101, 4.598, 7.016], [4.14, 2.663, 7.4], [8.44, 7.18, 3.301], [2.765, 10.417, 7.34], [4.302, 9.716, 4.788], [1.856, 8.038, 0.514], [8.558, 3.383, 3.263], [0.036, 7.851, 5.664], [10.651, 1.274, 8.924], [4.729, 7.062, 3.334], [9.662, 6.556, 8.031], [5.199, 7.078, 6.133], [1.678, 6.895, 8.118], [3.974, 4.836, 5.425], [3.84, 5.389, 8.475], [0.731, 5.636, 10.158], [7.811, 2.636, 0.655], [8.318, 3.467, 6.216], [3.939, 1.521, 3.494], [9.813, 8.48, 0.436], [9.644, 9.333, 3.369], [6.9, 2.745, 8.899], [1.933, 10.353, 10.181], [8.851, 5.29, 0.592], [10.55, 0.307, 0.822], [1.788, 3.638, 3.078], [9.037, 9.694, 6.364], [2.453, 3.317, 0.285]], "Zr": [[2.726, 6.861, 9.917], [8.061, 5.282, 7.177], [9.011, 6.891, 10.005], [4.073, 2.54, 1.596], [5.102, 10.492, 3.092]]}}, "structure_relaxed_by_dft": {"cubic_cell_side_angstrom": 10.647, "positions_angstrom": {"Al": [[5.889, 8.257, 10.031], [4.64, 5.581, 6.912], [7.872, 2.542, 4.732], [1.958, 8.582, 7.514], [5.371, 4.271, 4.404], [9.64, 8.121, 7.047]], "Hf": [[10.034, 9.978, 9.594], [1.945, 1.633, 3.822], [4.63, 9.012, 6.741], [9.988, 0.051, 4.878], [10.617, 7.453, 3.801], [1.685, 9.72, 1.444], [9.009, 2.144, 7.862], [7.052, 4.311, 10.429], [2.022, 4.674, 4.801], [8.225, 8.906, 1.92], [3.59, 3.428, 9.141], [8.312, 5.246, 2.643], [6.666, 7.493, 4.675], [7.356, 9.884, 7.525], [0.976, 4.692, 1.314], [3.742, 10.631, 9.21], [1.634, 1.529, 7.071], [9.149, 1.679, 2.021], [1.164, 1.721, 10.565], [3.128, 8.151, 4.033], [6.618, 1.077, 10.502], [0.59, 5.17, 8.005], [4.705, 5.894, 1.678], [5.965, 2.423, 7.013]], "O": [[5.691, 1.33, 1.74], [1.373, 8.831, 3.246], [6.09, 2.727, 4.932], [5.374, 0.239, 7.751], [7.372, 5.787, 9.08], [0.053, 1.314, 3.284], [6.763, 5.379, 4.248], [7.94, 0.111, 1.258], [10.54, 2.971, 0.994], [2.312, 1.154, 1.63], [9.439, 4.054, 8.375], [6.59, 9.022, 3.112], [5.465, 9.955, 10.407], [8.338, 1.001, 4.015], [7.353, 7.867, 0.338], [1.676, 3.532, 8.121], [4.621, 1.725, 10.17], [2.112, 2.72, 5.506], [2.796, 5.663, 1.145], [4.996, 4.122, 0.107], [10.406, 5.632, 2.684], [1.909, 6.496, 3.939], [7.559, 1.172, 6.712], [10.29, 1.588, 6.407], [8.113, 7.011, 6.103], [3.456, 8.557, 8.696], [0.535, 5.046, 5.997], [2.845, 8.119, 6.045], [6.499, 9.203, 5.825], [4.714, 7.121, 0.041], [0.361, 9.124, 8.038], [3.619, 9.481, 2.259], [4.592, 4.119, 2.824], [1.382, 0.252, 5.213], [6.637, 5.338, 1.535], [8.667, 8.659, 8.671], [8.232, 0.463, 9.166], [2.536, 1.602, 9.006], [6.065, 8.44, 8.291], [6.08, 4.565, 7.008], [4.087, 2.631, 7.376], [8.428, 7.171, 3.303], [2.777, 10.403, 7.339], [4.314, 9.706, 4.78], [1.887, 8.036, 0.53], [8.528, 3.363, 3.266], [0.048, 7.871, 5.642], [10.637, 1.275, 8.884], [4.733, 7.058, 3.339], [9.655, 6.542, 8.006], [5.201, 7.067, 6.139], [1.682, 6.877, 8.1], [3.968, 4.834, 5.414], [3.826, 5.364, 8.462], [0.725, 5.628, 10.139], [7.796, 2.622, 0.65], [8.318, 3.46, 6.2], [3.935, 1.525, 3.482], [9.822, 8.466, 0.44], [9.638, 9.321, 3.344], [6.877, 2.735, 8.884], [1.836, 10.325, 10.144], [8.833, 5.277, 0.594], [10.497, 0.331, 0.827], [1.808, 3.632, 3.054], [9.031, 9.691, 6.363], [2.433, 3.325, 0.276]], "Zr": [[2.725, 6.846, 9.911], [8.036, 5.279, 7.147], [9.009, 6.876, 9.982], [4.059, 2.55, 1.591], [5.112, 10.49, 3.082]]}}, "run_times": ["melt and quench on the learned potential PET-MAD-S 1.6 (with VASP's single points, to correct its pressure), 6 runs (99 to 102 atoms): 6,342 to 9,926 s each on 4 vCPUs (AMD EPYC).", "r²SCAN+rVV10 relaxation in VASP, 6 runs (99 to 102 atoms): 265 to 490 s each on 16 vCPUs (AMD EPYC, Intel Xeon).", "r²SCAN response to a field in VASP, 4 runs (99 to 102 atoms): 1,349 to 1,772 s each on 16 vCPUs (AMD EPYC).", "r²SCAN+rVV10 force constants in VASP, 4 runs (99 to 102 atoms): 334 to 798 s each on 16 vCPUs (AMD EPYC, Intel Xeon).", "r²SCAN+rVV10 elastic constants in VASP, 6 runs (99 to 102 atoms): 927 to 1,317 s each on 16 vCPUs (AMD EPYC, Intel Xeon).", "HSE06 levels in VASP, 4 runs (99 to 102 atoms): 146 to 324 s each on 16 vCPUs (AMD EPYC, Intel Xeon).", "r²SCAN optical spectrum in VASP, 4 runs (99 to 102 atoms): 545 to 738 s each on 16 vCPUs (AMD EPYC, Intel Xeon)."]}